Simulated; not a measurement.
{"material": "A free film of polar orthorhombic (Pca2₁) Hf0.5Zr0.5O2 with (111) faces, 6 layers of cations thick, at its crystal's own lattice, with 1 × (OH⁻ added on the polarisation's positive face and H⁺ added on its negative one) in the cell, doped with 1 × (2 La for Hf and 1 O vacancy) in the cell", "series": ["A free film of Hf0.5Zr0.5O2, 6 layers of cations thick, with 4 in each, at its crystal's own lattice, doped with 1 × (2 La for Hf and 1 O vacancy) in the cell. What changes is the phase and its face.", "A free film of a compound in the phase polar orthorhombic (Pca2₁) with (111) faces, 6 layers of cations thick, at its crystal's own lattice, with 1 × (OH⁻ added on the polarisation's positive face and H⁺ added on its negative one) in the cell, doped with 1 × (2 La for the host's cation and 1 O vacancy) in the cell. What changes is the compound.", "A free film of polar orthorhombic (Pca2₁) Hf0.5Zr0.5O2 with (111) faces, 6 layers of cations thick, at its crystal's own lattice, with 1 × (OH⁻ added on the polarisation's positive face and H⁺ added on its negative one) in the cell, doped with 1 × (a dopant's neutral group) in the cell. What changes is the dopant."], "method": "Plane-wave PAW DFT in VASP 6.6.1, with static nuclei and a 600 eV cutoff, on a neutral periodic film of Zr12Hf10La2O48H2 with 14 Å of vacuum and a dipole correction. It was cut from the crystal's r²SCAN+rVV10 structure (indexed on a cell of 5.248, 5.039 and 5.061 Å at 90.0°, 90.2° and 90.0°), with a face of 7.142 × 7.275 Å at 60.9°. Hf and Zr fill alternate planes, which cross the film. Energies are on a 1×2 k-mesh that is shifted off Γ. Levels are on a 2×2 one with Γ, which can miss a band's edge, and so are HSE06's energies, as differences from r²SCAN+rVV10's. One-shot HSE06 is HSE06's energy and levels on r²SCAN+rVV10's orbitals, without self-consistency. There is no vibrational energy, substrate or electrode. The cell has 24 cation sites, 4 in each layer, so the dopants aren't dilute. At each depth the learned potential PET-MAD, with an electrostatic term of ours, searched their sites and surroundings, from the undoped film's r²SCAN+rVV10 structure. The dopants stay in the named layers of cations, or for an anion beside them, and anything that only balances their charge may lie about a layer further. The middle is only 2 layers under a face's, so it isn't the bulk. It is both central layers, which dopants may share, so the sign of the vacuum's step there can depend on which the search took. The faces' water and hydroxyls start as in the undoped film. Their protons may move, and their O may be replaced or taken, but they weren't otherwise searched again. A vacancy is the undoped film's site that ends empty, so one at an adsorbed water's or hydroxyl's place means that this has filled the vacancy in the lattice. A dopant may also take a Zr's place, and that Zr then takes a nearby Hf's in its layer. r²SCAN+rVV10 relaxed the lowest few, with every atom free and steps from PET-MAD, and the other functionals' values are single points on the lowest that keeps the phase, or failing that the lowest. For the solution energy the undoped film takes up 2 cations of hexagonal La2O3 and gives off 2 cations of monoclinic HfO2. By our own mark, a doped film keeps its phase if the bonds of the half of its cations that lie furthest from the dopants are, as vectors, within 0.16 Å of the undoped film's on average.", "known_errors": ["r²SCAN+rVV10's segregation energies, against 4 estimated from annealed surfaces (Y in ZrO2 and Al2O3, Ca in MgO and Mg in Al2O3): 143% off on average (our mark is 50%), and 3 are too large in size; 4 of 4 have the right sign. This missed our marks. Their trends across dopants, and the solution energies, are unchecked.", "The crystals' ionisation energies in HSE06, one-shot or self-consistent, against 9 from photoemission on oxides and GaN: 7% off on average (our mark is 10%), and 3 are too large in size; the changes between them are 71% off (mark 50%), and 24 of 27 go the right way. This missed our marks.", "A search with twice the effort, from another seed, found a lower form, by over 0.05 eV a cell, in 3 of 35 of the dopants' depths that keep their phase. The largest gain was 1.05 eV a cell, or 70% of their mean solution energy.", "With hydrogen on the faces, the levels depend on which of several nearly tied arrangements is lowest. In 33 of our first 94 watered films with several forms, those within 0.1 eV of each other differed by over 0.5 eV in the vacuum's step, and by up to 1.9 eV, or 30% of an ionisation energy.", "In PBEsol, Quantum ESPRESSO's energies for each area differ from VASP's by 1.1% on average, in 82 of our bare films.", "On average over the 306 of our bare Hf0.5Zr0.5O2 films that had both, one-shot HSE06 differs from self-consistent HSE06 by 0.2% in the energy for each area, +0.05 eV (+0.6%) in the ionisation energy and +0.13 eV (+2.4%) in the gap.", "A dopant's own empty level may be further off. One-shot gaps are wider than self-consistent ones by 10% in TiO2, 32% in CeO2, and within 5% of them in our other compounds that had both.", "A doped film often has several nearly tied forms, and which is lowest can change the vacuum's step by 1 eV, or as much as its whole size."], "doubts": ["Some of these results are doubtful; see the notes after them."], "thickness_at_the_crystal's_density_nm": 1.77, "the_polarisation's_positive_face": "bottom", "segregation_energy_eV_per_La": {"about": "The film's energy with the dopants there, over that with them in its middle.", "in the top layer": {"r²SCAN+rVV10": -1.11, "r²SCAN": -1.052, "PBEsol": -0.959, "LDA": -1.015, "one-shot HSE06": -0.989, "methods_agree_on_the_sign": "yes"}, "in the bottom layer": {"r²SCAN+rVV10": -1.415, "r²SCAN": -1.356, "PBEsol": -1.263, "LDA": -1.351, "one-shot HSE06": -1.348, "methods_agree_on_the_sign": "yes"}}, "about_the_edges": "Against the vacuum beside each face. The film's own edges are its last filled and first empty levels, wherever in the film they lie.", "the_undoped_film's_own_edges_eV": {"r²SCAN+rVV10": {"top": {"ionisation_energy": 5.94, "electron_affinity": 1.89}, "bottom": {"ionisation_energy": 6.58, "electron_affinity": 2.53}, "gap": 4.06}, "one-shot HSE06": {"top": {"ionisation_energy": 6.71, "electron_affinity": 1.41}, "bottom": {"ionisation_energy": 7.35, "electron_affinity": 2.05}, "gap": 5.3}}, "about_the_sites": "Coordinations are Hoppe's effective ones, with their weighted bond lengths, and charges are Bader's. A vacancy's place is the undoped film's O site that is left over when the others are paired with the doped film's anions. Those often move so that two or more sites share the vacancy, and another of them, a few Å away, could then as well have been given.", "with_the_dopants": {"in the top layer": {"search": "PET-MAD relaxed 1300 starts, of which 0 left the phase, and r²SCAN+rVV10 relaxed 3. Of PET-MAD's starts, 5 came from the forms that like dopants or hosts take. The others ended +0.18 and +0.23 eV from this one.", "r²SCAN+rVV10_change_in_the_bonds_far_from_them_A": 0.01, "that_change_in_each_layer_from_the_top_A": [0.79, 0.62, 0.13, 0.02, 0.0, 0.0], "solution_energy_eV_per_La": {"r²SCAN+rVV10": -0.75, "r²SCAN": -0.725, "PBEsol": -0.742, "LDA": -0.868, "one-shot HSE06": -0.753, "methods_agree_on_the_sign": "yes"}, "change_from_the_undoped_film_in_the_top's_vacuum_over_the_bottom's_eV": {"r²SCAN+rVV10": -0.6, "r²SCAN": -0.6, "PBEsol": -0.59, "LDA": -0.6}, "the_film's_own_edges_eV": {"r²SCAN+rVV10": {"top": {"ionisation_energy": 5.34, "electron_affinity": 1.25}, "bottom": {"ionisation_energy": 6.57, "electron_affinity": 2.48}, "gap": 4.09}, "one-shot HSE06": {"top": {"ionisation_energy": 6.1, "electron_affinity": 0.73}, "bottom": {"ionisation_energy": 7.34, "electron_affinity": 1.97}, "gap": 5.38}}, "r²SCAN+rVV10_sites": [{"what": "La", "depth_under_the_top_layer_A": -0.55, "coordination": 5.8, "bond_A": 2.4, "bader_charge_e": 2.16}, {"what": "La", "depth_under_the_top_layer_A": -0.01, "distances_to_those_before_A": [3.6], "coordination": 6.9, "bond_A": 2.446, "bader_charge_e": 2.14}, {"what": "O vacancy", "depth_under_the_top_layer_A": 2.88, "distances_to_those_before_A": [5.26, 3.46]}]}, "in the middle": {"search": "PET-MAD relaxed 842 starts, of which 99 left the phase, and r²SCAN+rVV10 relaxed 4. Of PET-MAD's starts, 6 came from the forms that like dopants or hosts take. The others ended -0.44 (out of the phase), -0.44 (out of the phase) and +0.32 eV from this one.", "r²SCAN+rVV10_change_in_the_bonds_far_from_them_A": 0.1, "that_change_in_each_layer_from_the_top_A": [0.1, 0.28, 0.74, 0.63, 0.14, 0.03], "solution_energy_eV_per_La": {"r²SCAN+rVV10": 0.36, "r²SCAN": 0.328, "PBEsol": 0.218, "LDA": 0.147, "one-shot HSE06": 0.236, "methods_agree_on_the_sign": "yes"}, "change_from_the_undoped_film_in_the_top's_vacuum_over_the_bottom's_eV": {"r²SCAN+rVV10": -0.01, "r²SCAN": 0.0, "PBEsol": -0.02, "LDA": -0.03}, "the_film's_own_edges_eV": {"r²SCAN+rVV10": {"top": {"ionisation_energy": 5.94, "electron_affinity": 1.91}, "bottom": {"ionisation_energy": 6.59, "electron_affinity": 2.55}, "gap": 4.04}, "one-shot HSE06": {"top": {"ionisation_energy": 6.71, "electron_affinity": 1.45}, "bottom": {"ionisation_energy": 7.36, "electron_affinity": 2.09}, "gap": 5.27}}, "r²SCAN+rVV10_sites": [{"what": "La", "depth_under_the_top_layer_A": 6.12, "coordination": 7.9, "bond_A": 2.453, "bader_charge_e": 2.14}, {"what": "La", "depth_under_the_top_layer_A": 6.08, "distances_to_those_before_A": [3.53], "coordination": 7.8, "bond_A": 2.451, "bader_charge_e": 2.14}, {"what": "O vacancy", "depth_under_the_top_layer_A": 8.85, "distances_to_those_before_A": [3.43, 3.56]}]}, "in the bottom layer": {"search": "PET-MAD relaxed 1197 starts, of which 0 left the phase, and r²SCAN+rVV10 relaxed 3. Of PET-MAD's starts, 3 came from the forms that like dopants or hosts take. The others ended +0.10 and +0.10 eV from this one.", "r²SCAN+rVV10_change_in_the_bonds_far_from_them_A": 0.0, "that_change_in_each_layer_from_the_top_A": [0.0, 0.0, 0.01, 0.03, 0.12, 0.52], "solution_energy_eV_per_La": {"r²SCAN+rVV10": -1.055, "r²SCAN": -1.029, "PBEsol": -1.045, "LDA": -1.204, "one-shot HSE06": -1.112, "methods_agree_on_the_sign": "yes"}, "change_from_the_undoped_film_in_the_top's_vacuum_over_the_bottom's_eV": {"r²SCAN+rVV10": 1.31, "r²SCAN": 1.31, "PBEsol": 1.26, "LDA": 1.27}, "the_film's_own_edges_eV": {"r²SCAN+rVV10": {"top": {"ionisation_energy": 6.28, "electron_affinity": 1.9}, "bottom": {"ionisation_energy": 5.61, "electron_affinity": 1.23}, "gap": 4.38}, "one-shot HSE06": {"top": {"ionisation_energy": 7.03, "electron_affinity": 1.45}, "bottom": {"ionisation_energy": 6.36, "electron_affinity": 0.78}, "gap": 5.58}}, "r²SCAN+rVV10_sites": [{"what": "La", "depth_under_the_top_layer_A": 15.21, "coordination": 5.5, "bond_A": 2.381, "bader_charge_e": 2.15}, {"what": "La", "depth_under_the_top_layer_A": 14.86, "distances_to_those_before_A": [3.61], "coordination": 6.6, "bond_A": 2.429, "bader_charge_e": 2.14}, {"what": "O vacancy", "depth_under_the_top_layer_A": 15.68, "distances_to_those_before_A": [2.33, 1.58]}]}}, "r²SCAN+rVV10_structure_with_the_dopants_in_the_bottom_layer": {"cell_A": [[7.142, 0.0, 0.0], [3.541, 6.355, 0.0], [0.0, 0.0, 33.1]], "fractional_positions": {"H": "0.6284 0.6322 0.7879; 0.4182 0.8910 0.2121", "O": "0.5861 0.5862 0.7641; 0.0792 0.2909 0.7532; 0.6513 0.1824 0.7466; 0.1386 0.6543 0.7448; 0.4809 0.9639 0.7316; 0.0143 0.0050 0.7083; 0.4746 0.5023 0.6980; 0.8487 0.5930 0.6962; 0.2721 0.2750 0.6729; 0.7414 0.9726 0.6636; 0.3299 0.8634 0.6604; 0.8185 0.3120 0.6565; 0.1421 0.6598 0.6406; 0.6740 0.6813 0.6189; 0.1371 0.1807 0.6097; 0.5189 0.2708 0.6065; 0.9264 0.9582 0.5833; 0.3950 0.6630 0.5753; 0.9904 0.5460 0.5719; 0.4782 0.9961 0.5670; 0.8015 0.3425 0.5517; 0.3353 0.3626 0.5301; 0.7952 0.8607 0.5199; 0.1748 0.9576 0.5175; 0.5852 0.6396 0.4945; 0.0545 0.3458 0.4861; 0.6524 0.2266 0.4827; 0.1378 0.6792 0.4783; 0.4630 0.0247 0.4612; 0.9949 0.0454 0.4404; 0.4541 0.5433 0.4314; 0.8348 0.6387 0.4280; 0.2473 0.3286 0.4058; 0.7181 0.0278 0.3959; 0.3107 0.9042 0.3941; 0.7946 0.3589 0.3886; 0.1120 0.7105 0.3705; 0.6563 0.7198 0.3519; 0.1210 0.2181 0.3453; 0.4886 0.3259 0.3372; 0.9164 0.0389 0.3106; 0.3681 0.7227 0.3098; 0.4717 0.0318 0.3048; 0.9604 0.5650 0.3029; 0.7242 0.4125 0.2629; 0.3273 0.3573 0.2499; 0.7538 0.9021 0.2494; 0.3621 0.8661 0.2367", "Hf": "0.3255 0.3179 0.7301; 0.3287 0.7904 0.7231; 0.0077 0.9950 0.6399; 0.9913 0.4838 0.6383; 0.6677 0.6743 0.5512; 0.6559 0.1622 0.5476; 0.3279 0.3583 0.4627; 0.3148 0.8453 0.4590; 0.9882 0.0371 0.3713; 0.9743 0.5228 0.3690", "Zr": "0.8182 0.3366 0.7235; 0.8144 0.8665 0.7221; 0.4874 0.5318 0.6347; 0.4741 0.0244 0.6310; 0.1431 0.2192 0.5455; 0.1341 0.7070 0.5427; 0.8063 0.8993 0.4559; 0.7941 0.3888 0.4528; 0.4595 0.5814 0.3672; 0.4522 0.0692 0.3666; 0.6368 0.7217 0.2841; 0.6167 0.1972 0.2788", "La": "0.1133 0.2157 0.2758; 0.1308 0.7136 0.2651"}}, "notes_on_the_results": {"doubts": ["The film with the dopants in the middle is only metastable. Another, in which the bonds far from them change by 0.30 Å, lies 0.44 eV a cell lower in r²SCAN+rVV10. No barrier towards the lower film was calculated, so this one may only rest on a shoulder on the way there.", "The undoped film may have such a lower form too, whether or not its own record has found one, so this doesn't show that the dopants cause it."]}, "run_times": ["a crystal's r²SCAN+rVV10 relaxation in VASP, with steps from PET-MAD, 2 runs (12 atoms): 281 to 473 s each on 16 vCPUs (AMD EPYC, Intel Xeon).", "a search of the faces with the learned potential PET-MAD, 4 runs (72 to 75 atoms): 229 to 532 s each on 16 vCPUs (AMD EPYC, Intel Xeon).", "a film's r²SCAN+rVV10 relaxation in VASP, with steps from PET-MAD, 21 runs (74 to 75 atoms): 620 to 2,933 s each on 16 vCPUs (AMD EPYC, Intel Xeon).", "a search of the dopants' sites with the learned potential PET-MAD, 16 runs (74 atoms): 243 to 661 s each on 32 vCPUs (AMD EPYC, Intel Xeon).", "a search of the dopants' sites with the learned potential PET-MAD, 4 runs (74 atoms): 39 to 182 s each on 8 vCPUs (AMD EPYC, Intel Xeon).", "a film's single points in VASP, in r²SCAN+rVV10, r²SCAN, PBEsol and the LDA, with Bader's charges by critic2, 4 runs (74 to 75 atoms): 1,866 to 2,537 s each on 16 vCPUs (AMD EPYC).", "a film's one-shot HSE06 single point in VASP, after one in r²SCAN+rVV10, 4 runs (74 to 75 atoms): 1,194 to 2,106 s each on 32 vCPUs (AMD EPYC, Intel Xeon).", "a crystal's single points in VASP, in r²SCAN+rVV10, r²SCAN, PBEsol and the LDA, with Bader's charges by critic2, 2 runs (5 to 12 atoms): 186 to 248 s each on 8 vCPUs (AMD EPYC).", "a crystal's one-shot HSE06 single point in VASP, after one in r²SCAN+rVV10, 3 runs (5 to 12 atoms): 135 to 248 s each on 8 vCPUs (AMD EPYC).", "a crystal's r²SCAN+rVV10 relaxation in VASP, with steps from PET-MAD (5 atoms): 461 s on 8 vCPUs (AMD EPYC).", "a crystal's single points in VASP, in r²SCAN+rVV10, r²SCAN, PBEsol and the LDA, with Bader's charges by critic2 (12 atoms): 176 s on 16 vCPUs (AMD EPYC)."]}